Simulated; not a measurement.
{"formula": "FeRh2Cu2", "space_group": "R-3m", "property": "orbital make-up of the electronic states", "method": {"name": "r²SCAN, with Löwdin's projections of the states", "program": "our DFT code", "known_error": "In our tests on 61 crystals, our DFT code and VASP agreed within 0.05 eV on a centre and 1 point on a share nine times in ten, but another choice of orbitals often changes a share by 10 to 60% of itself, and typically moves a centre by 0.1 eV, or by 0.3 for an early metal's d and 0.7 for a metal's p."}, "notes": ["Our DFT code projects the states on free atoms' orbitals, made orthogonal by Löwdin's method, and our own script averages over energy, so counts and shares are approximate.", "A shell's centre is the mean energy of the middle 80% of its filled states, over all its element's atoms, and its marks are the means around their 10% and 90% points. Its count includes its share of the bonds, so a formally empty shell has one too.", "Energies are from the Fermi level, and states are counted down to −12 eV. A shell may have gaps between its marks, so its centre is a mean and needn't be a level. Weight in a distant band can pull a mark far out, and the centre too.", "Densities of states are of both spins, and are converged to about 5%, except beside narrow peaks and in dips. Those at the Fermi level are averaged over about 0.1 eV, so beside a steep edge they take in its tail.", "The rest of the states lies in shells that aren't named, such as most elements' outer s, or in no orbital, as between the atoms. Most metals' empty p shells aren't projected on, so their neighbours' counts and shares take in part of that weight.", "The remaining notes are on the crystal's structure and ground state.", "r²SCAN puts the magnetic metals Cr, Fe and Co too low in energy beside many of their compounds, so one that has been made can seem unstable, most of all where that element is among its competing phases.", "r²SCAN can give a metal moments that are too large, or that the real one lacks, and can choose the wrong order."], "caution": "The crystal's structure or ground state is in some doubt; see the notes after the results.", "values": {"filled_shells": {"Fe 3d": {"electrons_per_atom": 6.5, "centre_eV": -3.51, "lower_mark_eV": -5.3, "upper_mark_eV": -1.1}, "Rh 4d": {"electrons_per_atom": 8.4, "centre_eV": -2.7, "lower_mark_eV": -5.0, "upper_mark_eV": -0.7}, "Cu 3d": {"electrons_per_atom": 9.7, "centre_eV": -2.77, "lower_mark_eV": -4.3, "upper_mark_eV": -1.4}}, "states_at_the_fermi_level_per_eV_per_atom": 0.59, "mean_states_per_eV_per_atom_in_ranges_from_the_fermi_level": {"−1.5 to 0 eV": 1.11, "−0.3 to 0 eV": 0.66, "0 to 0.3 eV": 0.51, "0 to 1.5 eV": 0.62}, "shares_at_the_fermi_level_percent": {"Rh 4d": 47, "Fe 3d": 19, "Cu 3d": 13, "the rest": 20}, "states_at_the_fermi_level_per_eV_per_atom_of_its_element": {"Fe 3d": 0.57, "Rh 4d": 0.69, "Cu 3d": 0.2}}, "structure": {"cell": {"a": 4.142, "c": 12.9}, "sites": [["Fe", "3a", 0, 0, 0], ["Rh", "6c", 0, 0, 0.3978], ["Cu", "6c", 0, 0, 0.1918]], "relaxed_in": "r²SCAN", "starting_structure": "a calculated one from the Alexandria database"}, "ground_state": {"method": "r²SCAN", "program": "our DFT code", "energy_above_hull_meV_per_atom": 98, "magnetic_order": "ferromagnetic"}, "notes_on_the_results": {"notes": ["Within 1.5 eV of the Fermi level the density of states, per eV and atom and averaged over about 0.1 eV, is highest (1.54) at −1.15 eV. Within 1.5 eV of the Fermi level it is lowest (0.47) at +0.20 eV.", "The remaining notes are on the crystal's structure and ground state.", "The ground state leaves out spin–orbit coupling, which is strong on Rh, and can change or remove the moments, and with them the order and any gap."]}, "run_times": {"this_property": ["Our DFT code, r²SCAN single point with density of states (5 atoms, 10×10×10 k-mesh, 19×19×19 k-mesh for the density of states, spin-polarised): 53 s on 16 vCPUs (Intel Xeon)."]}}